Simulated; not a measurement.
{"formula": "Na2CdSnSe4", "space_group": "I-4", "property": "band gap", "method": {"name": "HSE06, without phonons or spin–orbit coupling, but for the values that name the coupling", "program": "dft", "known_error": "In our tests on 150 semiconductors to which it gave 1 to 4 eV, HSE06 missed the measured gap by 0.3 eV on average, and was up to about 1 eV too narrow in ionic ones."}, "notes": ["The change that spin–orbit coupling makes to the gap is from HSE06 made self-consistent with it.", "In our tests on 16 gaps under 4 eV, HSE06 with the coupling was 0.2 eV narrower than measured on average, and it can be 1 eV narrower in an ionic crystal."], "values": {"band_gap_eV": 2.25, "gap_type": "direct", "valence_top_at": "Γ", "conduction_bottom_at": "Γ", "least_direct_gap_eV": 2.25, "band_gap_with_spin_orbit_eV": 2.19, "least_direct_gap_with_spin_orbit_eV": 2.19}, "structure": {"cell": {"a": 6.851, "c": 10.051}, "sites": [["Na", "2a", 0, 0, 0], ["Na", "2c", 0, 0.5, 0.25], ["Cd", "2b", 0, 0, 0.5], ["Sn", "2d", 0, 0.5, 0.75], ["Se", "8g", 0.2142, 0.2644, 0.6223]], "relaxed_in": "r²SCAN+rVV10", "starting_structure": "a calculated one, made by putting other elements into a structure from the Materials Project or the Crystallography Open Database and relaxing it with the learned potential PET-OMat"}, "ground_state": {"method": "r²SCAN+rVV10", "program": "dft", "energy_above_hull_meV_per_atom": 34, "band_gap_eV": 1.78, "band_gap_with_spin_orbit_eV": 1.73, "magnetic_order": "none"}, "run_times": {"this_property": ["HSE06 single point, 2 runs (8 atoms): 8 s (16 k-points) and 20 s (4×4×4 k-mesh) on 16 vCPUs (Intel Xeon).", "HSE06+SOC single point (8 atoms, 16 k-points): 43 s on 16 vCPUs (Intel Xeon).", "Together these used 19 vCPU-minutes."]}}